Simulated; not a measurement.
{"formula": "BiCuHfS4", "space_group": "Imma", "property": "band gap under pressure", "method": {"name": "r²SCAN, from cells of slightly less and more volume with the shape and atoms relaxed, at 0 K", "program": "dft", "known_error": "In our tests of r²SCAN on nine mostly stiff crystals without moments, the gap's dE/d ln V was on average 1.0 eV from the measured one and its dE/dP 7 meV per GPa, though a soft crystal's error per GPa can be many times that."}, "notes": ["The slopes leave out spin–orbit coupling, which can change them.", "The remaining notes are on the crystal's structure and ground state.", "r²SCAN puts Cu's and Ag's filled d levels too high, so such a compound's gap is typically 0.6 to 1.1 eV too narrow, and can close."], "caution": "Some of these results are doubtful; see the notes after them.", "values": {"gap_slope_with_pressure_meV_per_GPa": null, "gap_slope_with_log_volume_eV": null, "least_direct_gap_slope_with_log_volume_eV": 4.06, "hydrostatic_bulk_modulus_GPa": 69.2}, "structure": {"cell": {"a": 7.492, "b": 7.591, "c": 10.902}, "sites": [["Bi", "4a", 0, 0, 0], ["Cu", "4e", 0, 0.25, 0.6212], ["Hf", "4c", 0.25, 0.25, 0.25], ["S", "8h", 0, 0.0139, 0.2553], ["S", "8i", 0.2324, 0.25, 0.4825]], "relaxed_in": "r²SCAN", "starting_structure": "a calculated one from the Alexandria database"}, "ground_state": {"method": "r²SCAN", "program": "dft", "energy_above_hull_meV_per_atom": 23, "band_gap_eV": 0.63, "band_gap_with_spin_orbit_eV": 0.59, "magnetic_order": "none"}, "notes_on_the_results": {"notes": ["With 2% less and more volume (steps of 0.02 in ln V), and the shape and atoms relaxed, the pressure changes by +1.48 and −1.29 GPa, which is a bulk modulus of 69.2 GPa. Each 1% of volume changes a by 0.31%, b by 0.44% and c by 0.25%.", "The r²SCAN gap changes by −75 meV when squeezed and by +83 meV when stretched. Those make no single slope. The squeezed side alone gives a dE/d ln V of 3.73 eV and the stretched side 4.14, and neither counts as a result.", "The least direct gap changes by −78 meV when squeezed and by +85 meV when stretched, so its dE/d ln V is 4.06 eV and its dE/dP is −58.7 meV per GPa."]}, "run_times": {"this_property": ["r²SCAN relaxation in a fixed cell, 6 runs (14 atoms, 5×5×5 k-mesh): from 12 s (3 steps) to 16 s (4 steps) on 16 vCPUs (AMD EPYC), summing to 89 s.", "r²SCAN single point with band energies (14 atoms, 72 k-points, bands at 38 k-points): 18 s on 4 vCPUs (AMD EPYC).", "r²SCAN single point with band energies, 2 runs (14 atoms, 72 k-points, bands at 38 k-points): 9 to 10 s each on 16 vCPUs (AMD EPYC).", "Together these used 30 vCPU-minutes."]}}